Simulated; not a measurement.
{"formula": "Ba2YFe3O8", "space_group": "P4/mmm", "property": "refractive index and optical absorption", "method": {"name": "r²SCAN+U by independent particles, moved to HSE06's gap, without excitons, local fields, phonons or spin–orbit coupling", "program": "dft", "known_error": "We have no test on magnets, and in our tests on 54 other crystals with direct gaps over 1.2 eV, it missed the refractive index measured below the gap by 3% on average."}, "notes": ["In a magnet one shift for all transitions is crude, and those within an ion's own shell, which colour many such crystals, are missing.", "The onsets share the error of HSE06's gap. In our tests on 44 magnetic insulators of 3d metals, HSE06 missed the measured gap, mostly an edge of absorption, by 0.7 eV on average, and was usually too wide.", "The remaining notes are on the crystal's structure and ground state.", "In our tests on oxides, the gap in r²SCAN with a U missed measured ones by 0.5 eV on average, and was about as often too wide as too narrow.", "r²SCAN+U can choose the wrong magnetic order, or give one to a crystal that really has none."], "values": {"refractive_index_at_long_wavelengths": 2.16, "electronic_permittivity": 4.65, "refractive_index_at_589_nm": 2.24, "birefringence_at_long_wavelengths": 0.003, "birefringence_at_589_nm": 0.004, "abbe_number": null, "onset_of_direct_absorption_at_1_per_μm_eV": 3.35, "onset_above_band_gap_eV": 0.89, "onset_of_direct_absorption_at_10_per_μm_eV": 4.08, "direct_absorption_at_589_nm_per_μm": 0, "efficiency_of_an_ideal_solar_cell_0.5_μm_thick_by_direct_absorption_percent": 1.9}, "structure": {"cell": {"a": 3.924, "c": 11.836}, "sites": [["Ba", "2g", 0, 0, 0.3375], ["Y", "1a", 0, 0, 0], ["Fe", "1d", 0.5, 0.5, 0.5], ["Fe", "2h", 0.5, 0.5, 0.1599], ["O", "2e", 0, 0.5, 0.5], ["O", "2h", 0.5, 0.5, 0.3155], ["O", "4i", 0, 0.5, 0.1173]], "relaxed_in": "r²SCAN+U (U = 2.5 eV on Fe)", "starting_structure": "a calculated one from the Materials Project"}, "ground_state": {"method": "r²SCAN+U", "program": "dft", "energy_above_hull_meV_per_atom": 1, "magnetic_order": "antiferromagnetic"}, "notes_on_the_results": {"notes": ["Every transition is moved up by 1.04 eV, which makes the least direct gap 2.76 eV, as in HSE06. The band gap in HSE06 is 2.46 eV, and without phonons nothing is absorbed between the two.", "The transition across r²SCAN+U's least direct gap is forbidden or nearly so: its Kane energy 2|p|²/m is under 0.01 eV. The first transition at that point whose mean Kane energy is 1 eV or more lies 2.15 eV higher.", "Direct absorption that is under 1 per μm, but can still matter in a thick piece, begins at the least direct gap of 2.76 eV.", "Some polarisation reaches 1 per μm at 3.29 eV, and at 3.58 eV all of them do, a spread of 0.29 eV. By axis, it is first reached at 3.58 eV across c and 3.29 eV along c.", "Up to 10 eV, the mean ε₂, smoothed, has peaks of 3.0 at 4.2 eV and 7.7 at 5.3 eV.", "The mean index rises by 0.0704 from 656 to 486 nm, for an Abbe number of 17.6, which doesn't count, since the crystal absorbs at or near those wavelengths.", "Sunlight (AM1.5G) offers 6.7 mA/cm² above the band gap of 2.46 eV, of which a film 500 nm thick on a mirror, with no reflection at its front, absorbs 1.0. With only the radiative loss of a perfect absorber with that gap, a film's efficiency would be 1.9%."]}, "run_times": {"this_property": ["HSE06 single point with band energies (28 atoms, 25 k-points, bands at 2 k-points, spin-polarised): 2.5 min on 16 vCPUs (AMD EPYC).", "r²SCAN+U single point with independent-particle optics, 2 runs (28 atoms, 100 k-points, spin-polarised): 27 s (1 k-point for the optics, 100 empty bands) and 14 min (140 empty bands) on 16 vCPUs (AMD EPYC).", "Together these used 4.6 vCPU-hours."]}}